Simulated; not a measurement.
{"formula": "CsMnSe2", "space_group": "C2/c", "property": "band gap", "method": {"name": "HSE06, without phonons or spin–orbit coupling", "program": "dft", "known_error": "In our tests on 44 magnetic insulators of 3d metals, HSE06 missed the measured gap, mostly an edge of absorption, by 0.7 eV on average, and was usually too wide."}, "notes": ["Whether the gap is direct is judged in the zone of the magnetic cell, which is twice as large as the crystal's primitive cell and folds its bands.", "HSE06 can hold up moments and open a false gap in a compound that is really a metal, as many with one d electron or a mixed valence are.", "The remaining notes are on the crystal's structure and ground state.", "r²SCAN+rVV10 can choose the wrong magnetic order, or give one to a crystal that really has none."], "caution": "The crystal's structure or ground state is in some doubt; see the notes after the results.", "values": {"band_gap_eV": 1.09, "gap_type": "indirect, but nearly direct", "least_direct_gap_eV": 1.11}, "structure": {"cell": {"a": 6.889, "b": 13.357, "c": 6.249, "beta": 116.54}, "sites": [["Cs", "4e", 0, 0.1426, 0.25], ["Mn", "4e", 0, 0.5006, 0.25], ["Se", "8f", 0.149, 0.3829, 0.0751]], "relaxed_in": "r²SCAN+rVV10", "starting_structure": "a calculated one from the Alexandria database"}, "ground_state": {"method": "r²SCAN+rVV10", "program": "dft", "energy_above_hull_meV_per_atom": 63, "band_gap_eV": 0.47, "magnetic_order": "antiferromagnetic"}, "notes_on_the_results": {"notes": ["The remaining notes are on the crystal's structure and ground state.", "The crystal's relaxation moved far from the starting structure."]}, "run_times": {"this_property": ["HSE06 single point with band energies (16 atoms, 18 k-points, bands at 8 k-points, spin-polarised): 29 s on 32 vCPUs (AMD EPYC)."]}}